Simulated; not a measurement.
{"formula": "NaYbSe2", "space_group": "P6_3/mmc", "property": "orbital make-up of the electronic states", "method": {"name": "r²SCAN+rVV10, with Löwdin's projections of the states", "program": "our DFT code", "known_error": "In our tests on 61 crystals, our DFT code and VASP agreed within 0.05 eV on a centre and 1 point on a share nine times in ten, but another choice of orbitals often changes a share by 10 to 60% of itself, and typically moves a centre by 0.1 eV, or by 0.3 for an early metal's d and 0.7 for a metal's p."}, "notes": ["Our DFT code projects the states on free atoms' orbitals, made orthogonal by Löwdin's method, and our own script averages over energy, so counts and shares are approximate.", "A shell's centre is the mean energy of the middle 80% of its filled states, over all its element's atoms, and its marks are the means around their 10% and 90% points. Its count includes its share of the bonds, so a formally empty shell has one too.", "Energies are from the Fermi level, and states are counted down to −12 eV, or −17 for Yb 5d and Se 4p. A shell may have gaps between its marks, so its centre is a mean and needn't be a level. Weight in a distant band can pull a mark far out, and the centre too.", "Densities of states are of both spins, and are converged to about 5%, except beside narrow peaks and in dips. Those at the Fermi level are averaged over about 0.1 eV, so beside a steep edge they take in its tail.", "The rest of the states lies in shells that aren't named, such as most elements' outer s, or in no orbital, as between the atoms. Most metals' empty p shells aren't projected on, so their neighbours' counts and shares take in part of that weight.", "The d shell of Yb is wide enough to take in part of the neighbours' states, so its weight in the filled states and at the Fermi level can be too high.", "These states are calculated without spin–orbit coupling, which would split Se 4p and Yb 4f.", "The remaining notes are on the crystal's structure and ground state.", "r²SCAN binds trivalent Yb too weakly, by about 0.6 eV for each Yb atom beyond its usual error, and divalent YbCl₂ by 0.4, in our tests against measurement. It also puts Yb's filled 4f levels too high, which narrows the gap of a compound of divalent Yb or closes it.", "r²SCAN+rVV10 can give a metal moments that are too large, or that the real one lacks, and can choose the wrong order."], "caution": "The crystal's structure or ground state is in some doubt; see the notes after the results.", "values": {"filled_shells": {"Yb 5d": {"electrons_per_atom": 2.0, "centre_eV": null, "lower_mark_eV": null, "upper_mark_eV": -1.1}, "Yb 4f": {"electrons_per_atom": 13.3, "centre_eV": -1.48, "lower_mark_eV": -2.2, "upper_mark_eV": -0.8}, "Se 4p": {"electrons_per_atom": 4.8, "centre_eV": -1.79, "lower_mark_eV": -3.1, "upper_mark_eV": -0.6}}, "states_at_the_fermi_level_per_eV_per_atom": 0.67, "mean_states_per_eV_per_atom_in_ranges_from_the_fermi_level": {"−1.5 to 0 eV": 1.58, "−0.3 to 0 eV": 0.36, "0 to 0.3 eV": 0.68, "0 to 1.5 eV": 0.16}, "shares_at_the_fermi_level_percent": {"Yb 4f": 71, "Se 4p": 27, "Yb 5d": 1, "the rest": 1}, "states_at_the_fermi_level_per_eV_per_atom_of_its_element": {"Yb 5d": 0.03, "Yb 4f": 1.89, "Se 4p": 0.36}}, "structure": {"cell": {"a": 4.09, "c": 13.778}, "sites": [["Na", "2c", "1/3", "2/3", 0.25], ["Yb", "2a", 0, 0, 0], ["Se", "4f", "1/3", "2/3", 0.6128]], "relaxed_in": "r²SCAN+rVV10", "starting_structure": "a guess, made by putting other elements into another crystal's structure, and relaxing or resizing it with learned potentials"}, "ground_state": {"method": "r²SCAN+rVV10", "program": "our DFT code", "energy_above_hull_meV_per_atom": 32, "magnetic_order": "antiferromagnetic"}, "notes_on_the_results": {"notes": ["Part of Yb 5d lies far down, among the s bands, which pull its lower mark down to −11.9 eV, and can pull its centre too, which comes out at −4.04 eV, so neither is given as a value.", "Within 1.5 eV of the Fermi level the density of states, per eV and atom and averaged over about 0.1 eV, is highest (5.08) at the lower end of that range. Within 1.5 eV of the Fermi level it is lowest (0.000) at the upper end of that range.", "The remaining notes are on the crystal's structure and ground state.", "Another structure of this formula, a measured one (COD 8100306) in space group R-3m, lies 21 meV per atom below the crystal.", "With an open 4f shell on Yb, the crystal may really have a gap: in our tests r²SCAN left none in NaYbS₂, to which HSE06 gave 2.2 eV."]}, "run_times": {"this_property": ["Our DFT code, r²SCAN+rVV10 single point with density of states (16 atoms, 135 k-points, 800-point k-mesh for the density of states, spin-polarised): 3.0 min on 16 vCPUs (Intel Xeon)."]}}